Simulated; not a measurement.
{"material": "amorphous Bi₄₄Te₅₆ oxide", "nominal_atomic_percent": {"Bi": 15.83, "O": 64.03, "Te": 20.14}, "how_its_cells_were_made": "The learned potential PET-MAD-S 1.6 cooled 6 melts of about 101 atoms (starting temperature 3200 to 4200 K) at 71 to 92 K/ps, with its pressure corrected to DFT's, to 45% of their starting temperature, and then to 300 K in a few ps. VASP, in r²SCAN+rVV10 without spin, then relaxed each glass's atoms and volume at 0 K. Springs kept the hot anions from pairing. So fast a quench leaves more disorder than a real glass has, and the composition may really crystallise or unmix.", "cell": "Number 6 of 6. One cell's values scatter about the glass's.", "atoms_in_the_cell": {"Bi": 16, "O": 66, "Te": 21}, "structure": {"method": "A learned potential's quench, last relaxed in r²SCAN+rVV10 by our DFT code.", "cubic_cell_side_angstrom": 12.054, "positions_angstrom": {"Bi": [[6.31, 10.98, 5.43], [6.23, 3.51, 2.62], [4.33, 11.38, 2.61], [5.03, 1.45, 11.59], [4.75, 6.67, 7.75], [11.25, 2.16, 3.15], [5.45, 3.14, 6.19], [7.55, 8.12, 9.69], [7.96, 0.48, 2.69], [0.31, 2.27, 8.07], [0.37, 5.59, 1.48], [1.18, 7.64, 9.01], [0.72, 1.35, 11.89], [9.67, 3.2, 11.74], [3.05, 9.38, 5.87], [6.6, 10.24, 0.15]], "O": [[5.96, 5.53, 2.16], [7.28, 1.16, 6.35], [9.28, 3.89, 2.21], [11.54, 0.19, 8.58], [5.75, 7.59, 0.33], [11.82, 8.95, 9.88], [3.72, 7.43, 4.45], [3.12, 0.4, 11.88], [7.97, 5.87, 10.02], [8.21, 6.57, 5.74], [9.57, 2.85, 6.75], [4.76, 10.57, 10.9], [1.1, 3.9, 3.0], [4.47, 5.19, 6.04], [10.56, 0.27, 2.13], [11.61, 10.65, 11.95], [1.46, 6.59, 3.19], [9.04, 1.82, 4.25], [4.9, 3.17, 4.18], [9.94, 4.73, 4.86], [0.44, 6.09, 10.31], [1.2, 1.24, 2.44], [11.84, 0.97, 4.99], [6.07, 0.19, 3.73], [7.69, 7.88, 2.09], [3.2, 5.81, 9.19], [10.49, 1.22, 10.91], [10.66, 3.9, 9.82], [7.36, 10.48, 8.48], [5.9, 0.04, 1.04], [1.94, 6.23, 6.17], [5.33, 9.64, 1.87], [6.02, 4.94, 8.23], [7.33, 4.07, 5.46], [4.89, 2.77, 1.17], [7.33, 3.08, 10.06], [10.8, 6.22, 2.72], [7.4, 0.02, 10.83], [8.88, 0.77, 8.68], [10.52, 9.38, 1.82], [8.06, 10.51, 1.92], [4.43, 0.83, 6.47], [9.21, 7.89, 8.32], [10.32, 8.24, 5.89], [1.23, 2.1, 9.97], [11.44, 2.85, 0.77], [5.32, 7.25, 9.89], [11.8, 6.61, 7.69], [2.72, 10.07, 1.03], [10.32, 5.42, 11.91], [4.42, 10.32, 4.53], [11.34, 10.43, 4.06], [6.71, 7.8, 7.65], [1.86, 10.93, 4.9], [3.03, 8.33, 10.93], [3.24, 10.65, 7.73], [2.13, 2.98, 0.54], [6.85, 9.13, 4.27], [4.25, 3.22, 9.97], [0.83, 8.74, 6.23], [9.22, 9.28, 11.08], [8.44, 11.21, 4.36], [3.54, 7.19, 1.53], [0.91, 7.79, 0.99], [2.22, 3.49, 8.02], [1.64, 0.85, 7.1]], "Te": [[7.05, 0.17, 8.99], [11.71, 10.79, 2.1], [9.12, 1.14, 6.01], [5.76, 7.54, 2.33], [3.06, 5.7, 4.76], [6.44, 4.69, 10.09], [10.6, 5.77, 10.07], [4.18, 6.92, 11.4], [8.51, 9.28, 3.33], [9.17, 5.46, 3.18], [3.31, 0.47, 7.89], [2.58, 4.05, 9.79], [11.95, 7.15, 5.88], [0.12, 11.25, 5.57], [2.43, 2.69, 2.37], [8.78, 4.71, 6.43], [10.93, 8.85, 11.64], [2.16, 8.19, 2.33], [8.47, 8.25, 6.63], [2.93, 10.53, 11.27], [10.19, 11.82, 9.77]]}}, "density": {"method": "The volume that VASP's r²SCAN+rVV10 gave after the learned potential's quench.", "known_error": "It was 4% from the measured density (root mean square) in 45 oxide glasses and dense films.", "g_per_cm3": 6.71}, "thermal_conductivity": {"method": "Calculated by the harmonic theory of Allen and Feldman, in r²SCAN+rVV10 without spin, by our plane-wave PAW DFT code. That relaxed the cell's atoms again at its volume, to 0.003 eV/Å, and found its force constants by perturbation theory, at 500 eV and Γ. They were interpolated to 4×4×4 wavevectors, with the long-ranged forces of the Born charges. A mode's diffusivity sums its couplings to the others by the heat flux, and we gave that sum's delta function a Gaussian's standard deviation of 0.78 meV, which is four spacings of the lower half of the modes. The modes have Bose–Einstein statistics, and the structure is frozen at every temperature. Anharmonicity, the long free paths of sound waves, any electrons' heat and a film's interfaces are left out.", "known_error": "It usually reads low, and it failed its check on films. For about 55 bulk oxide glasses at room temperature, it gave a median 0.8 of the measured value, and 0.65 to 1.1 for eight in ten. About a quarter of those were measured as diffusivities, which we multiplied by our own heat capacities. For 19 oxide and nitride films the median was 0.8 too, but that range was 0.5 to 1.6, and it predicted the changes between one laboratory's films no better than assuming none. In–Zn and In–Ga–Zn oxides read 0.45 to 0.75, and no oxide of Hf or Zr could be checked. Other temperatures are nearly unchecked, and the cold values can be much lower still, as Si₃N₄'s was at 100 K.", "cautions": ["Some of these results are doubtful; see the notes after them."], "at_300_k_w_per_m_k": 0.393, "along_x_y_and_z_at_300_k_w_per_m_k": [0.406, 0.413, 0.359], "by_temperature_w_per_m_k": {"100 K": 0.237, "150 K": 0.295, "200 K": 0.338, "250 K": 0.37, "300 K": 0.393, "400 K": 0.422, "500 K": 0.439, "600 K": 0.449}, "notes_on_the_results": {"cautions": ["In this cell, some interpolated modes away from Γ are imaginary, and are left out."]}}, "dielectric_response": {"method": "Perturbation theory in r²SCAN+rVV10 by our DFT code, on a shifted 2×2×2 mesh, with the ions' part from the harmonic modes at Γ. One soft mode can dominate that part in a cell.", "known_error": "These weren't themselves checked against measurements. In 356 oxide cells both constants were a median 2% above those of a method in VASP, whose static constant erred by about 25% against measured oxides. That one was 1.6 to 1.8 times too high for five of nine films with much La or Zr, and only 0.4 to 0.6 of the four highest measured constants, those of Nb₂O₅, SrTa₂O₆, LaLuO₃ and a bismuth borate.", "electronic_dielectric_constant": 4.7, "static_dielectric_constant": 20.3, "mean_born_charges_e": {"Bi": 4.13, "O": -2.26, "Te": 3.94}}, "run_times": ["r²SCAN+rVV10 relaxation, perturbation theory with a field and Allen–Feldman sums in our DFT code (103 atoms): 659 s on 16 vCPUs (AMD EPYC)."]}